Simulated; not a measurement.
{"series": "Permittivity and gap: perovskite ATiO₃ with 1 Ta for Ti and 1 N for O in 8 formula units, in the lowest arrangement found, stress-free", "what_changes": "A", "about": "These values are gathered from the members' own records, and the series may have further members that aren't given here. A pair of members is compared in the methods that have both. The methods disagree on it if two put it in opposite orders, each by more than any stated margin, and it's otherwise too close to tell if one is within that margin. Signs are counted likewise. A percentage is null where the mean size is within the margin. Agreement between methods doesn't show that they're right.", "quantities": [{"quantity": "1000 over the mean static permittivity", "methods_and_checks": [{"for": ["Ba"], "about": "DFT in VASP at 0 K, in small ordered cells, from structures that the learned potential PET-MAD proposed. Each functional has its own relaxations. A ferroelectric cell's permittivity is that of one frozen domain. So a dopant or strain that makes it more polar can lower it here, and yet raise it at room temperature, by bringing the Curie point nearer. No such permittivity has a check against measurements. Of the checks against measurements that bear on such cells, r²SCAN+rVV10 passed 2 and missed 3, as the members' records say. It missed the check of changes with doping and alloying. A doped cell is one arrangement in one shape of cell, either of which can decide the sign of a change."}, {"for": ["Ca"], "about": "DFT in VASP at 0 K, in small ordered cells, from structures that the learned potential PET-MAD proposed. Each functional has its own relaxations. A ferroelectric cell's permittivity is that of one frozen domain. So a dopant or strain that makes it more polar can lower it here, and yet raise it at room temperature, by bringing the Curie point nearer. No such permittivity has a check against measurements. Of the checks against measurements that bear on such cells, r²SCAN+rVV10 passed 2 and missed 3, as the members' records say. It missed the check of changes with doping and alloying. A doped cell is one arrangement in one shape of cell, either of which can decide the sign of a change. Undoped CaTiO₃'s permittivity in r²SCAN+rVV10 is about 290 to 590 along its axes, against a measured 170 at room temperature (quoted by Železný and others)."}, {"for": ["Sr"], "about": "DFT in VASP at 0 K, in small ordered cells, from structures that the learned potential PET-MAD proposed. Each functional has its own relaxations. A ferroelectric cell's permittivity is that of one frozen domain. So a dopant or strain that makes it more polar can lower it here, and yet raise it at room temperature, by bringing the Curie point nearer. No such permittivity has a check against measurements. Of the checks against measurements that bear on such cells, r²SCAN+rVV10 passed 2 and missed 3, as the members' records say. It missed the check of changes with doping and alloying. A doped cell is one arrangement in one shape of cell, either of which can decide the sign of a change. Undoped SrTiO₃ is slightly ferroelectric here in r²SCAN+rVV10 and PBEsol, but not in the LDA, so a change that undoes this can raise its permittivity. The real crystal isn't polar even when cold, because of its ions' quantum motion, which is left out here."}], "members": [{"member": "Ba", "note": "By formal charges, its ions' shifts give a polarisation in µC/cm² of 22.5 in r²SCAN+rVV10, 21.8 in PBEsol and 17.8 in the LDA. Its own record lists a doubt.", "r²SCAN+rVV10": 19.7, "PBEsol": 17.3, "LDA": 13.0}, {"member": "Ca", "note": "By formal charges, its ions' shifts give a polarisation in µC/cm² of 6.4 in r²SCAN+rVV10, 8 in PBEsol and 2.2 in the LDA. Its own record lists a doubt.", "r²SCAN+rVV10": 4.8, "PBEsol": 4.5}, {"member": "Sr", "note": "Its own record lists a doubt.", "r²SCAN+rVV10": 4.2, "PBEsol": 5.0}]}, {"quantity": "the permittivity between fields of ±1 MV/cm along the most polarisable axis", "methods_and_checks": ["DFT in VASP at 0 K, in small ordered cells, from structures that the learned potential PET-MAD proposed. Each functional has its own relaxations. Of the checks against measurements that bear on such cells, r²SCAN+rVV10 passed none and missed 1, as the members' records say. A doped cell is one arrangement in one shape of cell, either of which can decide the sign of a change."], "members": [{"member": "Ba", "note": "The field switches it in every functional. Its own record lists a doubt.", "r²SCAN+rVV10": 173.0, "PBEsol": 242.0, "LDA": 222.0}, {"member": "Ca", "note": "The field switches it in r²SCAN+rVV10 and PBEsol. Its own record lists a doubt.", "r²SCAN+rVV10": 158.0, "PBEsol": 169.0}, {"member": "Sr", "note": "The field switches it in every functional. Its own record lists a doubt.", "r²SCAN+rVV10": 199.0, "PBEsol": 218.0}]}, {"quantity": "the gap, in eV", "methods_and_checks": ["DFT in VASP at 0 K, in small ordered cells, from structures that the learned potential PET-MAD proposed. Each functional has its own relaxations, but for the hybrids and any G₀W₀, which are on the r²SCAN+rVV10 structures. Of the checks against measurements that bear on such cells, HSE06 passed 1 and missed none, as the members' records say. A doped cell is one arrangement in one shape of cell, either of which can decide the sign of a change."], "members": [{"member": "Ba", "note": "Its own record lists a doubt.", "r²SCAN+rVV10": 2.15, "PBEsol": 1.77, "LDA": 1.6, "HSE06": 3.12, "dielectric-dependent hybrid": 3.17}, {"member": "Ca", "note": "Its own record lists a doubt.", "r²SCAN+rVV10": 2.3, "PBEsol": 1.96, "LDA": 1.8, "HSE06": 3.32, "dielectric-dependent hybrid": 3.3}, {"member": "Sr", "note": "Its own record lists a doubt.", "r²SCAN+rVV10": 2.05, "PBEsol": 1.74, "LDA": 1.65, "HSE06": 3.05, "dielectric-dependent hybrid": 3.02}], "agreement": {"margin": 0.02, "all methods": {"on_each_member's_sign": {"agree": 3, "disagree": 0}, "on_each_pair's_order": {"agree": 2, "disagree": 1}}, "PBEsol against r²SCAN+rVV10": {"on_each_member's_sign": {"agree": 3, "disagree": 0}, "on_each_pair's_order": {"agree": 3, "disagree": 0}, "mean_difference": -0.343, "mean_absolute_difference_as_percent_of_the_mean_size": 15.8, "mean_absolute_difference_in_changes_between_members_as_percent_of_their_mean_size": 28.0}, "LDA against r²SCAN+rVV10": {"on_each_member's_sign": {"agree": 3, "disagree": 0}, "on_each_pair's_order": {"agree": 2, "disagree": 1}, "mean_difference": -0.483, "mean_absolute_difference_as_percent_of_the_mean_size": 22.3, "mean_absolute_difference_in_changes_between_members_as_percent_of_their_mean_size": 60.0}, "HSE06 against r²SCAN+rVV10": {"on_each_member's_sign": {"agree": 3, "disagree": 0}, "on_each_pair's_order": {"agree": 3, "disagree": 0}, "mean_difference": 0.997, "mean_absolute_difference_as_percent_of_the_mean_size": 46.0, "mean_absolute_difference_in_changes_between_members_as_percent_of_their_mean_size": 20.0}, "dielectric-dependent hybrid against r²SCAN+rVV10": {"on_each_member's_sign": {"agree": 3, "disagree": 0}, "on_each_pair's_order": {"agree": 3, "disagree": 0}, "mean_difference": 0.997, "mean_absolute_difference_as_percent_of_the_mean_size": 46.0, "mean_absolute_difference_in_changes_between_members_as_percent_of_their_mean_size": 20.0}}}]}